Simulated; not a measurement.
{"formula": "Ba4RhSbO8", "space_group": "Cmmm", "property": "large polarons", "method": {"name": "r²SCAN, by Fröhlich's model and Feynman's solution of it, from the band masses, the Born charges and the vibrations at Γ", "program": "dft", "known_error": "In our tests on six simple semiconductors and halides, the electrons' coupling lay within 20% of the value that follows from measurements in five (listed by Devreese, arXiv:cond-mat/0004497) and was half of it in CuCl (whose measured phonon we took from memory), and holes, edges of d or f bands and compounds of Pb, Bi or Po weren't tested."}, "notes": ["Spin–orbit coupling is left out. Where an edge is made of the levels of Sb, other than s levels, it can change that carrier's mass severalfold, and the other values change with the mass.", "Masses are in electron masses, at the polar phonons' energy from each band edge, and α is the Fröhlich coupling. The model leaves out short-range forces, which can trap a carrier whatever its α.", "Here k is in the reciprocal vectors of the cell that is given."], "caution": "Some of these results are doubtful; see the notes after them.", "structure": {"cell": {"a": 5.76, "b": 13.321, "c": 5.76}, "sites": [["Ba", "4i", 0, 0.3535, 0], ["Ba", "4j", 0, 0.144, 0.5], ["Rh", "2a", 0, 0, 0], ["Sb", "2c", 0.5, 0, 0.5], ["O", "4i", 0, 0.158, 0], ["O", "4j", 0, 0.3509, 0.5], ["O", "8o", 0.2535, 0, 0.2576]], "relaxed_in": "r²SCAN", "starting_structure": "a guess, made by putting other elements into another crystal's structure, and relaxing or resizing it with learned potentials"}, "values": {"electron_frohlich_coupling": 2.71, "electron_polaron_binding_meV": 149, "electron_polaron_mass_m_e": null, "hole_frohlich_coupling": 4.03, "hole_polaron_binding_meV": 227, "hole_polaron_mass_m_e": 8.0, "mean_longitudinal_polar_phonon_meV": 53}, "ground_state": {"method": "r²SCAN", "program": "dft", "energy_above_hull_meV_per_atom": 0, "magnetic_order": "none"}, "notes_on_the_results": {"notes": ["ε∞ is 4.64 and ε₀ is 14.8, and 1/ε∞ − 1/ε₀, as a mean over directions, is 0.148. The longitudinal polar modes that screen most lie between 21 and 85 meV. One mean stands for them only roughly.", "Electrons, at a point near k = (0.49, 0.01, 0.5): the conductivity mass is 0.87, and α uses ⟨√m⟩² = 1.3. Summed over the polar modes, α is 2.71, and with a mean phonon of 53 meV the length √(ħ/2mω) is 7.5 Å. The polaron is bound by 149 meV, and its mass is 2.1. With the band's anisotropy, the coupling adds to the polaron's mass, to first order, as α = 3.88 would in a round band. By direction and band, the masses run from about 0.56 to 70 or more, so one mass stands for them only roughly. The band is no ellipsoid, and by a rough estimate its warping could change the polaron's mass by over a fifth. So the polaron's mass counts as no value.", "Holes, at the zone-boundary point k = (0, 1, 0): the conductivity mass is 3.0, and α uses ⟨√m⟩² = 2.7, over 2 bands. Summed over the polar modes, α is 4.03, and with a mean phonon of 53 meV the length √(ħ/2mω) is 5.1 Å. The polaron is bound by 227 meV, and its mass is 8.0. The bands' mixing, which is left out, would make the polaron heavier. By direction and band, the masses run from about 1.6 to 6.4 or more, so one mass stands for them only roughly. So heavy a carrier, with so short a length, may really be a small polaron, which this model doesn't describe. The band is no ellipsoid, and by a rough estimate its warping could change the polaron's mass by a tenth to a fifth.", "Each band within 0.12 eV of an edge is calculated out to 0.4 Å⁻¹ from it, and interpolated smoothly between the calculated directions. The conductivity mass is from the carriers' mean squared speed in those bands, by Boltzmann's weights. Their kT is set to two fifths of the phonons' energy, so that a parabolic band's current would be carried at that energy.", "For the coupling and the range of masses, a band is taken as a parabola in each direction, which understates α and the polaron's mass where it flattens further out. Where it doesn't reach the phonons' energy, the parabola is fitted where it comes nearest to that, and is rough. In the coupling, a split-off band counts by its Boltzmann factor at 300 K, or is left out if it's over 0.04 eV away and flat in some direction. A polaron's mass is the conductivity mass times the factor that Feynman's whole solution gives for the ellipsoid that best fits its band.", "With so narrow a calculated gap, ε∞ and a light band's mass can be far off, and the polarons' values with them.", "The remaining notes are on the crystal's structure and ground state.", "In our tests on compounds of Rh, Ir, Pd, Pt or Au with oxygen or a halogen, so narrow a gap in r²SCAN was typically 45 to 65% narrower than HSE06's, which may itself be too wide."]}, "run_times": {"this_property": ["r²SCAN DFPT Γ-point phonons, permittivity and Born charges with their ground state (14 atoms, 200 k-points, further k-points of its own for the field's response): 98 s on 16 vCPUs (AMD EPYC).", "r²SCAN single point with band energies, 2 runs (14 atoms, 120 k-points): 7 s (bands at 56 k-points) and 12 s (bands at 197 k-points) on 16 vCPUs (AMD EPYC).", "r²SCAN single point with band energies (14 atoms, 120 k-points, bands at 1 k-point): 13 s on 4 vCPUs (Intel Xeon).", "r²SCAN single point with band energies (14 atoms, 120 k-points, bands at 197 k-points): 54 s on 4 vCPUs (Intel Xeon).", "Together these used 36 vCPU-minutes."]}}